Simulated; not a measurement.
{"formula": "SrPb2NpO6", "space_group": "R3", "property": "orbital make-up of the electronic states", "method": {"name": "r²SCAN+U (U = 1 eV on Np), with Löwdin's projections of the states", "program": "dft", "known_error": "We haven't tested it with a U on an f shell, and without a U another choice of orbitals often changes a share by 10 to 60% of itself, and typically moves a centre by 0.1 eV, or by 0.3 for an early metal's d and 0.7 for a metal's p."}, "notes": ["The DFT code projects the states on free atoms' orbitals, made orthogonal by Löwdin's method, and our own script averages over energy, so counts and shares are approximate.", "A shell's centre is the mean energy of the middle 80% of its filled states, over all its element's atoms, and its marks are the means around their 10% and 90% points. Its count includes its share of the bonds, so a formally empty shell has one too.", "What a shell has below the lowest energy that is counted, as in the 2s bands of N, O and F, is left out, so its count can be short.", "Energies are from the valence-band top, and states are counted down to −12 eV, or −17 for Pb 6s. A shell may have gaps between its marks, so its centre is a mean and needn't be a level. Weight in a distant band can pull a mark far out, and the centre too.", "The U lowers the filled states of the shell that it acts on and raises the empty ones, so these figures depend on its size.", "In reality the 5f states of Np are much changed by spin–orbit coupling and by correlation, which are left out, so their figures are only a rough guide.", "The shares of the highest filled and the lowest empty state are means over any states that are degenerate with them. Those within 0.3 eV can differ, since a flatter band nearby can outweigh that state.", "The rest of the states lies in shells that aren't named, such as most elements' outer s, or in no orbital, as between the atoms. Most metals' empty p shells aren't projected on, so their neighbours' counts and shares take in part of that weight.", "The empty d shell of Sr is projected on for the shares, and not for the counts.", "The d shells of Sr and Np are wide enough to take in part of the neighbours' states, so their weight in the filled states can be too high.", "These states are calculated without spin–orbit coupling, which would split Pb 6p.", "The remaining notes are on the crystal's structure and ground state.", "The ground state's moments on neptunium are the spins alone, without the orbital moments that spin–orbit coupling brings. The real moments on neptunium, and their order, may be quite different, or they may vanish.", "With spin–orbit coupling a gap in r²SCAN+U is usually too narrow, so it needn't be nearer the real one than the gap without.", "r²SCAN+U can choose the wrong magnetic order, or give one to a crystal that really has none."], "caution": "The crystal's structure or ground state is in some doubt; see the notes after the results.", "values": {"filled_shells": {"Pb 6s": {"electrons_per_atom": 1.9, "centre_eV": -5.61, "lower_mark_eV": -7.2, "upper_mark_eV": -0.5}, "Pb 6p": {"electrons_per_atom": 0.9, "centre_eV": -2.78, "lower_mark_eV": -3.8, "upper_mark_eV": -1.2}, "Np 6d": {"electrons_per_atom": 1.7, "centre_eV": -3.42, "lower_mark_eV": -6.2, "upper_mark_eV": -1.7}, "Np 5f": {"electrons_per_atom": 3.5, "centre_eV": -1.4, "lower_mark_eV": -2.8, "upper_mark_eV": -0.4}, "O 2p": {"electrons_per_atom": 4.8, "centre_eV": -2.03, "lower_mark_eV": -3.7, "upper_mark_eV": -0.6}}, "shares_within_0.3_eV_of_the_valence_band_top_percent": {"O 2p": 68, "Pb 6s": 12, "Np 5f": 12, "Pb 6p": 1, "Np 6d": 1, "the rest": 5}, "shares_within_0.3_eV_of_the_conduction_band_bottom_percent": {"Np 5f": 85, "O 2p": 9, "Pb 6p": 4, "Sr 4d": 1, "the rest": 1}, "shares_of_the_highest_filled_state_percent": {"O 2p": 77, "Pb 6s": 14, "Np 5f": 4, "the rest": 5}, "shares_of_the_lowest_empty_state_percent": {"Np 5f": 85, "O 2p": 6, "Pb 6p": 6, "Sr 4d": 2, "the rest": 1}, "other_spins_edge_below_the_valence_band_top_eV": 0.03, "other_spins_edge_above_the_conduction_band_bottom_eV": 0.14, "top_and_bottom_have_opposite_spins": false}, "structure": {"cell": {"a": 6.158, "c": 15.259}, "sites": [["Sr", "3a", 0, 0, 0], ["Pb", "3a", 0, 0, 0.2238], ["Pb", "3a", 0, 0, 0.7303], ["Np", "3a", 0, 0, 0.5101], ["O", "9b", 0.0342, 0.758, 0.5961], ["O", "9b", 0.0777, 0.3468, 0.108]], "relaxed_in": "r²SCAN+U (U = 1 eV on Np)", "starting_structure": "a calculated one from the Alexandria database"}, "ground_state": {"method": "r²SCAN+U", "program": "dft", "energy_above_hull_meV_per_atom": 84, "magnetic_order": "ferromagnetic", "kind_of_order_is_decided_in_this_method": false}, "notes_on_the_results": {"notes": ["The remaining notes are on the crystal's structure and ground state.", "The magnetic order is undecided, since the lowest states are too close to rank with confidence.", "The electrons with a U may settle in several states, and this is the lowest that a search found in this cell."]}, "run_times": {"this_property": ["r²SCAN+U single point with density of states, 2 runs (10 atoms, 5×5×5 k-mesh, 11×11×11 k-mesh for the density of states, spin-polarised): 69 to 71 s each on 16 vCPUs (Intel Xeon).", "Of these, the runs added for the analysis of the shells (methods run: r²SCAN+U) used 18 vCPU-minutes.", "Of these, the runs added for the analysis of the band edges (methods run: r²SCAN+U) used 19 vCPU-minutes.", "A calculation may also rest on runs that weren't added for it."]}}